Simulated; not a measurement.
{"formula": "Cs2Gd2TeS3", "space_group": "P3m1", "property": "band gap", "method": {"name": "HSE06, without phonons or spin–orbit coupling, but for the values that name the coupling", "program": "dft", "known_error": "In our tests on 150 semiconductors to which it gave 1 to 4 eV, HSE06 missed the measured gap by 0.3 eV on average, and was up to about 1 eV too narrow in ionic ones."}, "notes": ["Whether the gap is direct is judged in the zone of the magnetic cell, which is twice as large as the crystal's primitive cell and folds its bands.", "That is with the moments along c, and is only an estimate, since a magnet's band edges may be other states in the two methods.", "The remaining notes are on the crystal's structure and ground state.", "r²SCAN+rVV10 can choose the wrong magnetic order, or give one to a crystal that really has none."], "caution": "The crystal's structure or ground state is in some doubt; see the notes after the results.", "values": {"band_gap_eV": 1.67, "gap_type": "direct", "least_direct_gap_eV": 1.67, "band_gap_with_spin_orbit_eV": 1.45}, "structure": {"cell": {"a": 4.197, "c": 16.502}, "sites": [["Cs", "1a", 0, 0, 0], ["Cs", "1b", "1/3", "2/3", 0.4786], ["Gd", "1c", "2/3", "1/3", 0.2391], ["Gd", "1c", "2/3", "1/3", 0.7618], ["Te", "1a", 0, 0, 0.6476], ["S", "1a", 0, 0, 0.3262], ["S", "1b", "1/3", "2/3", 0.1514], ["S", "1b", "1/3", "2/3", 0.847]], "relaxed_in": "r²SCAN+rVV10", "starting_structure": "a calculated one from the Open Quantum Materials Database"}, "ground_state": {"method": "r²SCAN+rVV10", "program": "dft", "energy_above_hull_meV_per_atom": 25, "band_gap_eV": 1.29, "band_gap_with_spin_orbit_eV": 1.07, "magnetic_order": "antiferromagnetic", "kind_of_order_is_decided_in_this_method": false}, "notes_on_the_results": {"notes": ["The gap with spin–orbit coupling is HSE06's, less the 0.22 eV that the coupling takes from the gap in r²SCAN+rVV10 on this structure.", "The remaining notes are on the crystal's structure and ground state.", "The magnetic order is undecided, since the lowest states are too close to rank with confidence.", "The gap depends on the order: in r²SCAN+rVV10 and on the same k-points, another state, with a net moment of 7.0 μB per formula unit, has a gap that is 0.21 eV narrower."]}, "run_times": {"this_property": ["HSE06 single point with band energies (16 atoms, 18 k-points, bands at 6 k-points, spin-polarised): 2.1 min on 16 vCPUs (Intel Xeon).", "PBEsol+U single point (16 atoms, 6 k-points, spin-polarised): 19 s on 4 vCPUs (Intel Xeon).", "HSE06 single point (16 atoms, 18 k-points, spin-polarised): 61 s on 16 vCPUs (Intel Xeon).", "Together these used 52 vCPU-minutes."]}}